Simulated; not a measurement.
{"formula": "Na5CuF8", "space_group": "Cmmm", "property": "band gap", "method": {"name": "HSE06, without phonons or spin–orbit coupling", "program": "dft", "known_error": "In our tests on 44 magnetic insulators of 3d metals, HSE06 missed the measured gap, mostly an edge of absorption, by 0.7 eV on average, and was usually too wide."}, "notes": ["The least direct gap is taken within one spin.", "Excitations within a partly filled d shell can absorb light far below this gap.", "Coordinates of k are in the reciprocal axes of the conventional cell.", "The remaining notes are on the crystal's structure and ground state.", "r²SCAN can choose the wrong magnetic order, or give one to a crystal that really has none."], "caution": "The crystal's structure or ground state is in some doubt; see the notes after the results.", "structure": {"cell": {"a": 6.486, "b": 9.132, "c": 6.491}, "sites": [["Na", "2a", 0, 0, 0], ["Na", "8m", 0.25, 0.25, 0.2429], ["Cu", "2d", 0, 0, 0.5], ["F", "4i", 0, 0.2393, 0], ["F", "4j", 0, 0.2091, 0.5], ["F", "8o", 0.2022, 0, 0.2902]], "relaxed_in": "r²SCAN", "starting_structure": "a calculated one, made by putting other elements into a structure from the Materials Project or the Crystallography Open Database and relaxing it with the learned potential PET-OMat"}, "values": {"band_gap_eV": 3.97, "gap_type": "indirect, but nearly direct", "valence_top_at": "zone-boundary point k = (0, 0, 0.5)", "conduction_bottom_at": "zone-boundary point k = (0, 1, 0)", "least_direct_gap_eV": 3.99, "least_direct_gap_at": "zone-boundary point k = (0, 1, 0)"}, "ground_state": {"method": "r²SCAN", "program": "dft", "energy_above_hull_meV_per_atom": 31, "band_gap_eV": 2.04, "magnetic_order": "ferromagnetic", "kind_of_order_is_decided_in_this_method": false}, "notes_on_the_results": {"notes": ["Both edges belong to the minority spin.", "The remaining notes are on the crystal's structure and ground state.", "Learned potentials relaxed some other structures of this formula and put them higher, and DFT didn't calculate them, so one may still be lower.", "The magnetic order is undecided, since the lowest states are too close to rank with confidence."]}, "run_times": {"this_property": ["HSE06 single point with band energies (14 atoms, 48 k-points, bands at 3 k-points, spin-polarised): 31 s on 16 vCPUs (Intel Xeon)."]}}